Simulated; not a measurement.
{"formula": "LaY4Se6", "space_group": "Cmcm", "property": "relaxed structure and formation energy", "method": {"name": "r²SCAN+rVV10", "program": "dft"}, "notes": ["A learned potential took the relaxation's first steps, and DFT finished it. No distortion of lower symmetry was looked for, except any that an order of spins or orbitals brings, so the crystal may be unstable against one.", "The hull is built from a list of measured and predicted phases of these elements, in the same method. Most of those were relaxed by a learned potential and then loosely by DFT, which in a few left the potential's cell as it was.", "In our tests the cohesive energies of 22 transition metals missed by 0.4 eV per atom on average, and a compound carries its elements' errors in proportion.", "The states at the Fermi level are averaged over about 0.1 eV.", "A label such as Y1 counts that element's sites, in the structure's order.", "The formation energy is relative to double hcp La, hcp Y (ferromagnetic in r²SCAN+rVV10, unlike the real metal; the moments lower that metal by about 40 meV per Y atom) and trigonal Se.", "Our list of phases has no other structure of this formula, so none was compared."], "values": {"formation_energy_eV_per_atom": -2.179, "energy_above_hull_meV_per_atom": 14, "cohesive_energy_eV_per_atom": 5.62, "band_gap_eV": 0.0, "states_at_fermi_level_per_eV_per_atom": 0.33, "unenhanced_sommerfeld_coefficient_mJ_per_K2_per_mol_of_atoms": 0.78, "density_g_per_cm3": 5.75, "volume_Å3_per_atom": 25.42, "magnetic_order": "none", "dimensions_of_bonding": 3, "is_polar": false, "nearest_neighbours_Å": {"Y–Se": 2.83, "La–Se": 2.98}, "neighbours": {"La": "8 Se (2 at 2.98, 4 at 3.07 and 2 at 3.61 Å)", "Y1 and Y2": "6 Se at 2.83 to 2.94 Å [YSe₆ octahedron, angles 85 to 95°]", "Se1": "6 Y (2 at 2.87 and 4 at 2.88 Å)", "Se2": "2 Y at 2.83 Å and 2 La at 2.98 Å", "Se3": "5 Y (2 at 2.85, 2 at 2.86 and 1 at 2.94 Å) and 1 La at 3.61 Å", "Se4": "3 Y (2 at 2.86 and 1 at 2.87 Å) and 2 La at 3.07 Å"}, "shortest_distances_of_other_pairs_Å": {"Y–Y": 3.9}, "lowest_mixture_of_other_formulas": [{"formula": "Y5Se6", "space_group": "C2/m", "share_of_atoms": 0.667, "formation_energy_eV_per_atom": -2.163, "structure_is_from": "Alexandria"}, {"formula": "LaY2Se4", "space_group": "Cmcm", "share_of_atoms": 0.212, "formation_energy_eV_per_atom": -2.24, "structure_is_from": "Alexandria"}, {"formula": "LaSe", "space_group": "Fm-3m", "share_of_atoms": 0.121, "formation_energy_eV_per_atom": -2.274, "structure_is_from": "the Materials Project"}], "energy_above_that_mixture_meV_per_atom": 14}, "structure": {"cell": {"a": 4.055, "b": 13.335, "c": 20.686}, "sites": [["La", "4c", 0, 0.1578, 0.25], ["Y", "8f", 0, 0.0908, 0.6255], ["Y", "8f", 0, 0.3594, 0.5386], ["Se", "4a", 0, 0, 0], ["Se", "4c", 0, 0.822, 0.25], ["Se", "8f", 0, 0.2678, 0.0905], ["Se", "8f", 0, 0.452, 0.6641]], "relaxed_in": "r²SCAN+rVV10", "before_relaxation": {"source": "a calculated one from the Alexandria database", "space_group": "Cmcm", "cell": {"a": 4.08, "b": 13.439, "c": 20.817}, "sites": [["La", "4c", 0, 0.1564, 0.25], ["Y", "8f", 0, 0.0915, 0.6252], ["Y", "8f", 0, 0.3589, 0.5382], ["Se", "4a", 0, 0, 0], ["Se", "4c", 0, 0.8194, 0.25], ["Se", "8f", 0, 0.267, 0.091], ["Se", "8f", 0, 0.4523, 0.6641]]}}, "notes_on_the_results": {"notes": ["Through its 8 Se, La shares faces with 2 La, edges with 10 Y, and corners with 6 Y. Through its 6 Se, Y1 shares edges with 3 La and 7 Y, and corners with 2 La and 4 Y (Y–Se–Y 131 to 180°). Through its 6 Se, Y2 shares edges with 2 La and 10 Y, and corners with 1 La and 4 Y (Y–Se–Y 172 to 180°).", "The relaxed crystal is itself among the listed phases, one from Alexandria.", "No lower state came from starting with parallel spins."], "on_the_method": {"known_error": "On compounds with a large volume per atom in our tests, it missed measured formation enthalpies by 0.06 eV per atom and volumes by 1.7% on average. Its competing phases and elements may have used any of our builds. Put on one zero, their energies agreed within 0.13 meV per atom in nine of ten, but about one magnetic run in fifty ended in another state."}}, "run_times": {"relaxation_and_ground_state": ["The learned potential PET-MAD, first guess at the structure, which DFT may not use (22 atoms): 12 s on 4 vCPUs (AMD EPYC).", "r²SCAN+rVV10 single point, 5 runs (22 atoms): from 6 s (54 k-points, light settings) to 28 s (54 k-points, spin-polarised, light settings) on 16 vCPUs, summing to 1.9 min.", "r²SCAN+rVV10 relaxation (22 atoms, 96 k-points, 5 steps): 33 s on 16 vCPUs (Intel Xeon).", "r²SCAN+rVV10 single point with band energies (22 atoms, 80 k-points, bands at 112 k-points): 57 s on 16 vCPUs (Intel Xeon).", "Together these used 56 vCPU-minutes."]}}